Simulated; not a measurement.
{"formula": "K2MgH4", "space_group": "I4/mmm", "property": "point defect", "of": {"defect": "interstitial K"}, "method": {"name": "HSE06 supercell at one k-point, with the atoms held where r²SCAN left them after a search in PBEsol, and corrected for its size", "program": "VASP 6.6.1, with our DFT code for the band gap and the permittivities, and pydefect 0.10.1 for the correction"}, "notes": ["Charges from +1 to −1 were calculated, in a supercell of 63 atoms whose images lie 10.9 Å apart. There, at one mean-value k-point, away from Γ, VASP relaxed six defect structures with PBEsol, and then, with r²SCAN, the best at each charge that the defect held. A relaxation stops, often at its first step in the second functional, once it is predicted to gain under 4 meV more in the first or 8 meV in the second, and that gain is counted. One that runs out of steps may have up to 50 meV left. The size correction (after Kumagai and Oba) uses a static permittivity of 6.4 to 7.6 by axis.", "Only its likeliest places were calculated, so a lower one may have been missed. Only the nearest neighbours are listed, so longer bonds may be left out.", "The remaining notes are on the crystal's structure and ground state.", "The gap in r²SCAN is typically 20 to 30% too narrow, by our tests."], "caution": "Some of these results are doubtful; see the notes after them.", "values": {"host_band_gap_eV": 4.51, "stable_charges": [1, 0], "transition_levels": [{"charges": "+1/0", "above_valence_band_eV": null, "below_conduction_band_eV": null}]}, "structure": {"cell": {"a": 4.009, "c": 13.529}, "sites": [["K", "4e", 0, 0, 0.3558], ["Mg", "2a", 0, 0, 0], ["H", "4c", 0, 0.5, 0], ["H", "4e", 0, 0, 0.1479]], "relaxed_in": "r²SCAN", "starting_structure": "a measured one, of the deuterated compound, from the Crystallography Open Database"}, "ground_state": {"method": "r²SCAN", "program": "our DFT code", "energy_above_hull_meV_per_atom": 0, "magnetic_order": "none"}, "notes_on_the_results": {"notes": ["VASP then ran HSE06 on three of the defect's structures and on the perfect cell, with the atoms held. Those are the states that were stable in r²SCAN or might become so, and the hybrid hasn't tested any other charge. The valence-band top is the perfect cell's highest level, moved by r²SCAN's step from its k-point to the true top, and the gap of 4.5 eV is HSE06's by our DFT code.", "A carrier is widely spread in the hybrid. In so small a cell its exchange with itself and the size correction then make its level too deep, so that isn't settled.", "As the Fermi level rises through the gap, the defect's charge goes from +1 to 0. (+1/0) isn't settled, and came out 4.05 eV above the valence-band top and 0.46 eV below the conduction-band bottom. No negative state was found to be stable in the gap (though the crossing (0/−1) lies only 0.14 eV inside the conduction band).", "Counting from the valence-band top, the study from r²SCAN's energies, in the same gap, has (+1/0) at 4.15 eV.", "At a charge of +1, it has 4 H at 2.49 Å and 4 K at 2.84 Å. At a charge of 0, with one unpaired electron and 50% of the atoms' spin on five K, it has 4 H at 2.51 Å and 4 K at 2.85 Å.", "At a charge of 0 a carrier has a wide orbital, which in so small a cell gains up to 0.13 eV too much by exchange with itself, so it may be bound that much less.", "HSE06 often makes so wide a gap too narrow, by a few tenths of an eV or, in the widest, by over 2 eV, so levels may lie further from one edge or both than is given, and one just inside the true gap may be missed."], "on_the_method": {"known_error": "This sort of defect wasn't checked systematically, but donors' levels deeper than 0.1 eV were 0.3 eV from measured ones on average, and anion vacancies' 0.5 eV."}}, "run_times": {"this_property": ["Our DFT code, r²SCAN single point (7 atoms, 100 k-points): 4 s on 4 vCPUs (AMD EPYC).", "Our DFT code, HSE06 single point with band energies (7 atoms, 75 k-points, bands at 5 k-points): 17 s on 16 vCPUs (AMD EPYC).", "Our DFT code, r²SCAN single point with band energies (7 atoms, 147 k-points, bands at 4 k-points): 4 s on 4 vCPUs (AMD EPYC).", "Our DFT code, r²SCAN DFPT Γ-point phonons, permittivity and Born charges with their ground state (7 atoms, 100 k-points, further k-points of its own for the field's response): 17 s on 4 vCPUs (AMD EPYC).", "pydefect, finite-size charge corrections, 9 runs: 2 to 3 s each on 4 vCPUs, summing to 20 s.", "Its runs, timed or not, include those on the perfect crystal, and the semilocal search for the defect's structures."]}}